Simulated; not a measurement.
{"formula": "Ca2CoO4", "space_group": "Immm", "property": "magnetocrystalline anisotropy and orbital moments", "method": {"name": "r²SCAN with spin–orbit coupling, by second variation with a local stand-in for r²SCAN's exchange–correlation kernel in the spins' response", "program": "dft", "known_error": "On 20 ferromagnetic metals in our tests, given their measured structures and orders, it had the measured easy direction for 15 and the anisotropy constant within a factor of two for 10, but another order can reverse its sign."}, "notes": ["These values belong to the calculated collinear order, which may well not be the real one, and another order would have others.", "The finest k-mesh has 2,400 points, with 96 empty bands and a smearing of 0.1 eV.", "In the calculated order, spins are opposed in all of the Co–Co pairs at 3.67 Å and in none at 3.71 Å. The real crystal's pattern can be another.", "An element's sites are numbered as they come in the structure.", "The remaining notes are on the crystal's structure and ground state.", "r²SCAN+U can choose the wrong magnetic order, or give one to a crystal that really has none.", "With a U, an order of the d orbitals can distort a crystal far more than it really does."], "caution": "The crystal's structure or ground state is in some doubt; see the notes after the results.", "values": {"anisotropy_constant_MJ_per_m3": null}, "structure": {"cell": {"a": 3.671, "b": 3.715, "c": 11.67}, "sites": [["Ca", "4i", 0, 0, 0.3574], ["Co", "2a", 0, 0, 0], ["O", "2b", 0, 0.5, 0.5], ["O", "2d", 0.5, 0, 0.5], ["O", "4i", 0, 0, 0.1622]], "relaxed_in": "r²SCAN+U (U = 2.3 eV on Co)", "starting_structure": "a calculated one from the Alexandria database"}, "ground_state": {"method": "r²SCAN+U", "program": "dft", "energy_above_hull_meV_per_atom": 76, "magnetic_order": "antiferromagnetic", "kind_of_order_is_decided_in_this_method": false}, "notes_on_the_results": {"notes": ["None of the figures below is given as a value, since it is an oxide or a halide that comes out as a metal, which is often false and then spoils the anisotropy.", "Spin–orbit coupling is added to the collinear state by second variation. In r²SCAN the spin moments within atomic spheres are Co ±1.13 μB. This calculation leaves out the U, so its moments and gap differ from the ground state's.", "The easiest direction comes out as [0 1 −0.19]. Spins along [−0.02 1 0.55] cost 0.47 meV per magnetic atom more, and along [1 0.01 0], the hardest, 0.74. The barrier between the first two is K = 0.94 MJ/m³, to within about 0.07 from the k-points and their smearing.", "Orbital moments within atomic spheres, in second variation, with the spins along [0 1 −0.19] and then along [−0.02 1 0.55], and positive where parallel to the atom's spin: Co 0.054 and 0.058; O2 0.004 and 0.004 μB.", "The remaining notes are on the crystal's structure and ground state.", "The crystal's structure is within 0.1 Å of space group I4/mmm.", "The crystal's relaxation began in space group I4/mmm with 7 atoms in the primitive cell, and didn't keep that symmetry.", "Another structure of this formula, one built by analogy with a form of Ca₂MnO₄, in space group I4_1/acd, lies 26 meV per atom below the crystal.", "The magnetic order is undecided, since the lowest states are too close to rank with confidence.", "The crystal comes out as a metal with its U, which suits insulators: a U favours moments, and an order of charges or orbitals that would open a gap can be missed."]}, "run_times": {"this_property": ["r²SCAN single point with force-theorem magnetic anisotropy, 2 runs (14 atoms, 300 k-points, spin-polarised): 4.5 min and 10 min (2,400-point k-mesh for the non-self-consistent bands) on 16 vCPUs (AMD EPYC).", "pymatgen, Ewald sums of magnetic dipoles: 1 s on 4 vCPUs (AMD EPYC).", "Together these used 3.9 vCPU-hours."]}}